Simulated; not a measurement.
{"formula": "Ba3Al(BO3)3", "space_group": "R-3", "property": "point defect", "of": {"defect": "Mn on Al's site", "site": ["Al", "3b", 0, 0, 0.5]}, "method": {"name": "r²SCAN supercell at one k-point, searched from several starting structures in PBEsol, corrected for its size, and set against HSE06's band edges", "program": "VASP 6.6.1, with our DFT code for the band edges and the permittivity, and pydefect 0.10.1 for the correction", "known_error": "Twenty-nine levels of Ti to Cu, nearly all in tetrahedral semiconductors, were 0.2 eV from measured ones on average, but both in gaps of over 3.5 eV were 0.8 too high; formation energies were 0.5 eV off for Schottky and Frenkel pairs, nearly all in halides, and a like calculation of neutral oxygen vacancies was 0.8 eV off."}, "notes": ["Only the nearest neighbours are listed, so longer bonds may be left out.", "The remaining notes are on the crystal's structure and ground state.", "The gap in r²SCAN is typically 20 to 30% too narrow, by our tests."], "caution": "Some of these results are doubtful; see the notes after them.", "values": {"stable_charges": null, "transition_levels": null, "formation_energy_with_fermi_level_at_valence_band_top_eV": null, "formation_energy_with_fermi_level_in_mid_gap_eV": null}, "structure": {"cell": {"a": 12.593, "c": 9.005}, "sites": [["Ba", "18f", 0.0377, 0.4717, 0.3012], ["Al", "3a", 0, 0, 0], ["Al", "3b", 0, 0, 0.5], ["B", "18f", 0.051, 0.173, 0.2333], ["O", "18f", 0.0153, 0.2562, 0.1935], ["O", "18f", 0.0268, 0.8914, 0.1315], ["O", "18f", 0.044, 0.1422, 0.3821]], "relaxed_in": "r²SCAN", "starting_structure": "a guess, made by putting other elements into another crystal's structure, and relaxing or resizing it with learned potentials"}, "ground_state": {"method": "r²SCAN", "program": "our DFT code", "energy_above_hull_meV_per_atom": 2, "magnetic_order": "none"}, "notes_on_the_results": {"notes": ["Charges from +4 to −4 were calculated, in a supercell of 128 atoms whose images lie 12.6 Å apart. There, at one mean-value k-point, away from Γ, VASP relaxed 50 defect structures with PBEsol, and then, with r²SCAN, the best at each charge that the defect held. A relaxation stops, often at its first step in the second functional, once it is predicted to gain under 4 meV more in the first or 8 meV in the second, and that gain is counted. One that runs out of steps may have up to 50 meV left. The size correction (after Kumagai and Oba) uses a static permittivity of 10.1 to 10.5 by axis. Of two sites it is on the one that is lowest at a charge of +4, by 0.09 eV in PBEsol. Its other charges were started only there, and on another site its levels may differ.", "The band edges are HSE06's, by our DFT code, 6.3 eV apart. Aligned by the mean electrostatic potential, HSE06's valence-band top lies 0.86 eV below r²SCAN's, and its conduction-band bottom 0.23 eV above r²SCAN's, whose gap is 5.25 eV with the supercell's settings. Unless it is said below, a deep level stays put while those edges move, so its depth changes by that edge's shift.", "The defect's levels aren't settled, since at a charge of +4 and +1 a run didn't finish or didn't settle.", "The study goes on without counting those runs of the defect, so none of the numbers below is settled. That leaves no calculated state at a charge of +4, though one there may be stable. It may lie far lower, so any formation energy below may be far too high, and any charge beyond those that were calculated is a guess. As the Fermi level rises through the gap, the defect's charge goes from +1 to 0, then −1. (+1/0) lies 2.58 eV above the valence-band top and 3.76 eV below the conduction-band bottom. (0/−1) lies 3.36 eV above the valence-band top and 2.98 eV below the conduction-band bottom.", "At a charge of +1, with three unpaired electrons and 96% of the atoms' spin on one Mn, it has 6 O at 1.91 Å, where Al had 6 O at 1.91 Å. At a charge of 0, with four unpaired electrons and 95% of the atoms' spin on one Mn, it has 6 O at 1.94 to 2.15 Å, where Al had 6 O at 1.91 Å. At a charge of −1, with five unpaired electrons and 95% of the atoms' spin on one Mn, it has 6 O at 2.14 Å, where Al had 6 O at 1.91 Å.", "Formation energy, not settled: 0.45 eV with the Fermi level in mid-gap (−2.13 eV at the valence-band top and −2.54 eV at the conduction-band bottom), under the conditions of growth that favour the defect most, with chemical potentials, counted from the elements at 0 K, of −1.71 eV for Mn and −4.72 eV for Al, in equilibrium with solid BaAl₂O₄ from the Materials Project, solid BaB₂O₄ from our own calculations and solid BaMnO(BO₃) (structure by analogy). Where the energy is below zero, the defect would form until it had moved the Fermi level. These energies put the crystal 2 meV per atom above its competing phases of other formulas, which is within the functional's error, so it is taken as level with them, which narrows the chemical potentials' range or fixes them.", "At a charge of −1 the defect can capture a hole from the valence-band top, which frees 3.36 eV. Its luminescence isn't settled, since its levels aren't, so these numbers are only for information. The atoms then move, by 2.9 amu^½ Å in mass-weighted distance, and give 1.41 eV to phonons, so the emission peaks at 1.95 eV. Of that relaxation, 0.35 eV is the correction for the cell's size, mostly for the ions' polarisation beyond it. The motion and its forces are only those within the cell. By the forces that set off that motion, the phonons' mean energy is 63 meV, and so the Huang–Rhys factor is 23. That makes the band 0.70 eV wide at half its height in the cold, and 0.77 eV at 300 K. The two states' parabolas cross 0.67 eV up, which is the classical barrier to capture without light. Any error in HSE06's gap passes into these energies.", "At a charge of +1 at least one starting structure didn't settle, or rearranged the whole cell, and is left out. Where Mn has a partly filled d or f shell, its levels are less sure, since r²SCAN misplaces such a shell."]}, "run_times": {"this_property": ["Our DFT code, r²SCAN single point (32 atoms, 3×3×3 k-mesh): 16 s on 4 vCPUs (AMD EPYC).", "Our DFT code, HSE06 single point with band energies (32 atoms, 3×3×3 k-mesh, bands at 1 k-point): 84 s on 16 vCPUs (AMD EPYC).", "Our DFT code, r²SCAN single point with band energies (32 atoms, 54 k-points, bands at 4 k-points): 10 s on 16 vCPUs (AMD EPYC).", "Our DFT code, r²SCAN DFPT Γ-point phonons, permittivity and Born charges with their ground state (32 atoms, 3×3×3 k-mesh, further k-points of its own for the field's response): 43 s on 16 vCPUs (AMD EPYC).", "pydefect, finite-size charge corrections, 53 runs: 2 to 4 s each on 4 vCPUs, summing to 2.2 min.", "Its runs, timed or not, include those on the perfect crystal, and any on an element, but not those behind its hull of competing phases."]}}